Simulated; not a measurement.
{"material": "amorphous HfTiO₄ on InAlAs₂", "family": "amorphous insulators on silicon, germanium and other cubic channels", "design": {"channel": "InAlAs2", "host": "Ti", "guest": "Hf", "share": 0.5, "nitrogen": 0}, "what": "one periodic stack of amorphous HfTiO₄ and InAlAs₂(001), with two interfaces", "formula": "Al24Hf23In24Ti23As40O104", "method": "A stack is periodic, with two abrupt interfaces on InAlAs₂(001), and has no native oxide, interlayer, hydrogen or fixed charge. Both of the channel's faces end in Al and In. The insulator has just enough extra anions to take the electrons of the faces' cut bonds. The channel is an unstrained, ordered cell of eight atoms, and not a random alloy. The insulator was melted and quenched between the faces by the learned potential PET-MAD, with every mass set to 25 u, under restraints that keep the channel whole, its back bonds free of anions, the anions apart and the film unpolarised. Then r²SCAN relaxed it for up to about eight steps at one k-point, with the channel's inner planes held, and lined up the two sides by the potentials at their atoms. The insulator's edges are medians over 6 cells of the glass alone, which PET-MAD quenched and r²SCAN relaxed. They are from PBE0 with 1/ε∞ of exact exchange, in one snapshot of PET-MAD's zero-point and 300 K vibrations. The channel's edges are HSE06's at r²SCAN's lattice, with the valence edge raised as spin–orbit coupling raises r²SCAN's. The code is our DFT code, but for the channel's lattice and spin–orbit shift and the glass's ε∞, which are VASP's.", "check_against_measurements": {"summary": "This method failed its check, against internal photoemission from one group on 12 channels and photoemission from seven groups on silicon. Between channels, a change in the insulator's conduction edge over the channel's valence edge was 0.68 eV off (root mean square), where 0.5 was allowed and predicting no change gives 0.70. A change of insulator was 0.69 eV off for electrons, against 0.64, and 0.87 for holes, against 0.92. Without silica, both were about twice as far off as predicting no change. Against internal photoemission, the conduction edges of insulators other than silica lay 0.5 eV too low on silicon, on average, and 0.5 eV too high on germanium. Barriers for holes were 0.7 eV too high on average, and Al₂O₃'s and HfO₂'s on silicon 0.9 to 2.3 eV too high. Nine of the alloy channels weren't compared, SiGe among them. The channel's gap, which the barrier for electrons subtracts, is unchecked, as are the density, the permittivity and the bonds.", "properties": {}}, "caveats": ["The potential feels no long-range field, and it sets where the ions near the interface end up, and so the interface's dipole. Melting eight pairs again in r²SCAN moved their mean barriers by up to 0.7 eV, and the standard errors leave that out.", "A stack has a gap if r²SCAN gives it over 0.3 eV at its one k-point. The others are averaged in, and the mean is unsound if they are the majority.", "By our own rule, a cell is partly crystallised if its cations' strongest Bragg peak is over half a perfect crystal's. Glassy ones have 0.15 to 0.4 of it, and some lie between.", "The hybrid's gaps of these glasses can miss those of real films by about 2 eV either way. Silica's is 9.9 eV against a measured 8.9 (Afanas'ev and Stesmans, 2000)."], "this_stack": {"electron_barrier_ev": 0.767, "hole_barrier_ev": 3.0, "r2scan_gap_at_one_k_point_ev": 1.138}, "mean_of_all_stacks": {"electron_barrier_ev": 0.776, "hole_barrier_ev": 2.992, "percent_with_a_gap": 100.0}, "partly_crystallised": false, "strongest_bragg_peak_of_the_cations": 0.172, "mean_atom_of_the_channel_faces": {"bonds_to_insulator_anions": 2.125, "bonds_to_insulator_cations": 0.062, "bonds_along_the_face": 0.0, "share_with_under_four_bonds": 0.125}, "largest_force_left_ev_angstrom": 0.396, "quench_ps": 14.1, "structure_from_learned_potential": {"lattice_angstrom": [[11.771, 0.0, 0.0], [0.0, 11.771, 0.0], [0.0, 0.0, 31.23]], "sites_fractional": [["Al", 0.9526, 0.0403, 0.4965], ["In", 0.3034, 0.2889, 0.4697], ["Al", 0.9867, 0.4676, 0.4743], ["In", 0.2872, 0.7897, 0.467], ["Al", 0.527, 0.0038, 0.4775], ["In", 0.7486, 0.2642, 0.4592], ["Al", 0.4892, 0.5314, 0.4643], ["In", 0.8083, 0.7856, 0.4682], ["As", 0.1246, 0.3686, 0.4265], ["As", 0.403, 0.1257, 0.4268], ["As", 0.1117, 0.887, 0.4306], ["As", 0.3837, 0.6442, 0.4151], ["As", 0.6083, 0.3967, 0.4223], ["As", 0.893, 0.126, 0.4242], ["As", 0.6325, 0.8738, 0.4255], ["As", 0.9068, 0.6231, 0.4263], ["Al", 0.007, 0.2498, 0.3778], ["In", 0.2506, 0.0036, 0.3807], ["Al", 0.0166, 0.7564, 0.3791], ["In", 0.2471, 0.5007, 0.3766], ["Al", 0.5025, 0.2528, 0.377], ["In", 0.7563, 0.0051, 0.3769], ["Al", 0.513, 0.7609, 0.3748], ["In", 0.759, 0.5134, 0.3775], ["As", 0.1142, 0.125, 0.3298], ["As", 0.3858, 0.375, 0.3298], ["As", 0.1142, 0.625, 0.3298], ["As", 0.3858, 0.875, 0.3298], ["As", 0.6142, 0.125, 0.3298], ["As", 0.8858, 0.375, 0.3298], ["As", 0.6142, 0.625, 0.3298], ["As", 0.8858, 0.875, 0.3298], ["Al", 0.0, 0.0, 0.2827], ["In", 0.25, 0.25, 0.2827], ["Al", 0.0, 0.5, 0.2827], ["In", 0.25, 0.75, 0.2827], ["Al", 0.5, 0.0, 0.2827], ["In", 0.75, 0.25, 0.2827], ["Al", 0.5, 0.5, 0.2827], ["In", 0.75, 0.75, 0.2827], ["As", 0.1142, 0.375, 0.2356], ["As", 0.3858, 0.125, 0.2356], ["As", 0.1142, 0.875, 0.2356], ["As", 0.3858, 0.625, 0.2356], ["As", 0.6142, 0.375, 0.2356], ["As", 0.8858, 0.125, 0.2356], ["As", 0.6142, 0.875, 0.2356], ["As", 0.8858, 0.625, 0.2356], ["Al", 0.0, 0.25, 0.1885], ["In", 0.25, 0.0, 0.1885], ["Al", 0.0, 0.75, 0.1885], ["In", 0.25, 0.5, 0.1885], ["Al", 0.5, 0.25, 0.1885], ["In", 0.75, 0.0, 0.1885], ["Al", 0.5, 0.75, 0.1885], ["In", 0.75, 0.5, 0.1885], ["As", 0.1142, 0.125, 0.1413], ["As", 0.3858, 0.375, 0.1413], ["As", 0.1142, 0.625, 0.1413], ["As", 0.3858, 0.875, 0.1413], ["As", 0.6142, 0.125, 0.1413], ["As", 0.8858, 0.375, 0.1413], ["As", 0.6142, 0.625, 0.1413], ["As", 0.8858, 0.875, 0.1413], ["Al", 0.9983, 0.0038, 0.0971], ["In", 0.2502, 0.252, 0.0924], ["Al", 0.0011, 0.4936, 0.0931], ["In", 0.2573, 0.7429, 0.0939], ["Al", 0.5048, 0.9895, 0.0935], ["In", 0.751, 0.2486, 0.0923], ["Al", 0.4922, 0.4991, 0.094], ["In", 0.746, 0.751, 0.0937], ["As", 0.1136, 0.3723, 0.0409], ["As", 0.3777, 0.1069, 0.0494], ["As", 0.109, 0.875, 0.0548], ["As", 0.3904, 0.6239, 0.0456], ["As", 0.5998, 0.3633, 0.0478], ["As", 0.8948, 0.1224, 0.0456], ["As", 0.6004, 0.8561, 0.0431], ["As", 0.8839, 0.6183, 0.0468], ["Al", 0.0277, 0.2195, 0.9942], ["In", 0.2243, 0.0014, 0.0024], ["Al", 0.9982, 0.7582, 0.0054], ["In", 0.2251, 0.5381, 0.9997], ["Al", 0.4939, 0.2214, 0.0016], ["In", 0.7717, 0.9619, 0.0122], ["Al", 0.5146, 0.7287, 0.9706], ["In", 0.7064, 0.5264, 0.0106], ["O", 0.1663, 0.7892, 0.7922], ["O", 0.2752, 0.3579, 0.8885], ["O", 0.2446, 0.2075, 0.6164], ["O", 0.3846, 0.4487, 0.491], ["Hf", 0.071, 0.4909, 0.5756], ["Hf", 0.8559, 0.8774, 0.9153], ["Hf", 0.1583, 0.1732, 0.5515], ["O", 0.7817, 0.6983, 0.7778], ["O", 0.3486, 0.6534, 0.6062], ["O", 0.9175, 0.7439, 0.7028], ["O", 0.0592, 0.1952, 0.8847], ["Ti", 0.2969, 0.0685, 0.8284], ["O", 0.333, 0.7713, 0.6996], ["Hf", 0.4854, 0.8636, 0.8781], ["O", 0.0836, 0.9681, 0.7435], ["O", 0.2149, 0.0209, 0.6631], ["O", 0.0098, 0.4743, 0.8978], ["O", 0.9098, 0.2552, 0.6166], ["O", 0.8999, 0.4549, 0.5803], ["O", 0.1099, 0.8259, 0.668], ["O", 0.8059, 0.5342, 0.849], ["O", 0.8998, 0.8428, 0.9784], ["Ti", 0.7706, 0.7977, 0.6707], ["O", 0.9412, 0.8443, 0.7889], ["O", 0.1988, 0.2503, 0.6996], ["O", 0.0749, 0.3859, 0.8267], ["O", 0.1178, 0.1218, 0.9677], ["Ti", 0.0813, 0.9221, 0.7988], ["O", 0.7823, 0.3691, 0.9086], ["O", 0.9476, 0.2124, 0.7615], ["O", 0.5145, 0.6213, 0.5107], ["O", 0.4083, 0.0063, 0.6078], ["O", 0.6965, 0.3903, 0.6258], ["O", 0.995, 0.6175, 0.8136], ["O", 0.6234, 0.5376, 0.7587], ["Hf", 0.8643, 0.4064, 0.6431], ["O", 0.2465, 0.4552, 0.5706], ["O", 0.3028, 0.2297, 0.5307], ["O", 0.2327, 0.5595, 0.8382], ["Ti", 0.9282, 0.5986, 0.8697], ["O", 0.9852, 0.5392, 0.6526], ["Ti", 0.5348, 0.242, 0.7972], ["Ti", 0.1837, 0.476, 0.8844], ["Ti", 0.2282, 0.7326, 0.5798], ["O", 0.2859, 0.9826, 0.7731], ["O", 0.7053, 0.3086, 0.7671], ["Hf", 0.5726, 0.9697, 0.6084], ["O", 0.8739, 0.7164, 0.8985], ["Ti", 0.2577, 0.2875, 0.7521], ["Hf", 0.3796, 0.5397, 0.5462], ["O", 0.8085, 0.7695, 0.6169], ["Ti", 0.2134, 0.7132, 0.8403], ["O", 0.9912, 0.0803, 0.6811], ["O", 0.6453, 0.8941, 0.6619], ["O", 0.9774, 0.8872, 0.5931], ["Ti", 0.9289, 0.3283, 0.9018], ["Hf", 0.386, 0.2365, 0.9021], ["Hf", 0.8823, 0.2967, 0.5515], ["O", 0.7297, 0.961, 0.9459], ["Ti", 0.6427, 0.5344, 0.7018], ["Ti", 0.0982, 0.9407, 0.6218], ["O", 0.1159, 0.6953, 0.9804], ["O", 0.2984, 0.4468, 0.6631], ["O", 0.7537, 0.1375, 0.8981], ["O", 0.3932, 0.2592, 0.9639], ["O", 0.2787, 0.6874, 0.5273], ["Ti", 0.0328, 0.4837, 0.7828], ["O", 0.8573, 0.1313, 0.5274], ["O", 0.5869, 0.8977, 0.7522], ["Ti", 0.6308, 0.0814, 0.9317], ["Hf", 0.225, 0.7564, 0.9346], ["O", 0.6372, 0.123, 0.4834], ["O", 0.5093, 0.018, 0.907], ["O", 0.5404, 0.1123, 0.758], ["O", 0.2053, 0.1909, 0.7969], ["O", 0.986, 0.979, 0.9047], ["Ti", 0.8301, 0.2955, 0.7327], ["O", 0.5871, 0.8088, 0.8328], ["O", 0.394, 0.9981, 0.7079], ["O", 0.763, 0.016, 0.7786], ["O", 0.3674, 0.7529, 0.9651], ["O", 0.5957, 0.1373, 0.5839], ["O", 0.5003, 0.5508, 0.6815], ["O", 0.8946, 0.9051, 0.5085], ["O", 0.1677, 0.4208, 0.7515], ["Ti", 0.6939, 0.1051, 0.5385], ["Ti", 0.683, 0.2802, 0.8768], ["O", 0.7819, 0.1567, 0.71], ["Ti", 0.9274, 0.7064, 0.7628], ["O", 0.0907, 0.0781, 0.5077], ["O", 0.0735, 0.0892, 0.6004], ["Hf", 0.0384, 0.2181, 0.8201], ["O", 0.9742, 0.335, 0.6904], ["O", 0.2809, 0.1077, 0.8893], ["O", 0.8791, 0.3722, 0.4908], ["Ti", 0.0412, 0.6795, 0.6741], ["O", 0.5639, 0.7922, 0.9242], ["O", 0.9519, 0.2893, 0.9553], ["O", 0.5341, 0.8081, 0.5869], ["O", 0.1628, 0.989, 0.8459], ["O", 0.1819, 0.61, 0.6829], ["Hf", 0.376, 0.1071, 0.6531], ["O", 0.4071, 0.299, 0.7581], ["O", 0.8741, 0.2535, 0.846], ["O", 0.1109, 0.7215, 0.8817], ["O", 0.4229, 0.2047, 0.8347], ["O", 0.0266, 0.5883, 0.7342], ["Ti", 0.8368, 0.8618, 0.5683], ["O", 0.8894, 0.431, 0.7741], ["Hf", 0.5821, 0.308, 0.5955], ["O", 0.704, 0.2796, 0.5445], ["O", 0.9705, 0.0515, 0.8111], ["O", 0.0569, 0.3069, 0.5474], ["Hf", 0.715, 0.8502, 0.7979], ["O", 0.1976, 0.926, 0.9404], ["Ti", 0.3099, 0.3551, 0.6158], ["O", 0.4617, 0.4261, 0.5814], ["O", 0.2312, 0.5592, 0.9302], ["O", 0.7705, 0.4267, 0.6995], ["Hf", 0.9207, 0.0446, 0.7363], ["O", 0.1185, 0.3732, 0.6276], ["O", 0.5637, 0.2447, 0.909], ["Hf", 0.6598, 0.0265, 0.7097], ["O", 0.2074, 0.882, 0.5865], ["O", 0.056, 0.5329, 0.5159], ["Hf", 0.3542, 0.625, 0.6695], ["O", 0.4313, 0.9841, 0.8259], ["O", 0.8109, 0.9306, 0.7071], ["Hf", 0.8052, 0.0861, 0.8364], ["O", 0.5852, 0.9708, 0.5305], ["O", 0.6525, 0.1671, 0.8293], ["O", 0.6075, 0.3748, 0.8346], ["Hf", 0.2384, 0.9112, 0.7113], ["O", 0.328, 0.7794, 0.874], ["O", 0.6055, 0.1332, 0.985], ["O", 0.1056, 0.6543, 0.5975], ["Ti", 0.1188, 0.0562, 0.9088], ["Hf", 0.1236, 0.4453, 0.6868], ["O", 0.7483, 0.9805, 0.5809], ["O", 0.4411, 0.2675, 0.6341], ["Hf", 0.7245, 0.4609, 0.7984], ["O", 0.732, 0.7688, 0.5303], ["O", 0.4341, 0.875, 0.4896], ["O", 0.7822, 0.9216, 0.8553], ["O", 0.5914, 0.6076, 0.9776], ["Ti", 0.4554, 0.9824, 0.764], ["Hf", 0.5611, 0.7914, 0.5279], ["O", 0.7047, 0.6663, 0.6876], ["O", 0.558, 0.0861, 0.6637], ["Hf", 0.0694, 0.2017, 0.6508]]}, "structure_after_r2scan": {"lattice_angstrom": [[11.771, 0.0, 0.0], [0.0, 11.771, 0.0], [0.0, 0.0, 31.23]], "sites_fractional": [["Al", 0.9383, 0.0545, 0.4975], ["In", 0.2965, 0.2925, 0.4671], ["Al", 0.9759, 0.4754, 0.4756], ["In", 0.2855, 0.7936, 0.465], ["Al", 0.5201, 0.011, 0.4793], ["In", 0.7465, 0.2647, 0.4577], ["Al", 0.4843, 0.535, 0.4672], ["In", 0.7976, 0.7918, 0.4695], ["As", 0.1168, 0.3758, 0.4275], ["As", 0.3987, 0.1285, 0.4265], ["As", 0.1085, 0.8889, 0.4309], ["As", 0.3842, 0.6453, 0.4159], ["As", 0.6033, 0.3993, 0.4242], ["As", 0.8909, 0.129, 0.4237], ["As", 0.6264, 0.8807, 0.4265], ["As", 0.8989, 0.6299, 0.4273], ["Al", 0.0071, 0.2524, 0.3775], ["In", 0.249, 0.0026, 0.3804], ["Al", 0.0154, 0.7574, 0.3791], ["In", 0.2469, 0.5014, 0.3769], ["Al", 0.5019, 0.2533, 0.3771], ["In", 0.7555, 0.0049, 0.3766], ["Al", 0.5127, 0.7614, 0.375], ["In", 0.7565, 0.5124, 0.3778], ["As", 0.1142, 0.125, 0.3298], ["As", 0.3858, 0.375, 0.3298], ["As", 0.1142, 0.625, 0.3298], ["As", 0.3858, 0.875, 0.3298], ["As", 0.6142, 0.125, 0.3298], ["As", 0.8858, 0.375, 0.3298], ["As", 0.6142, 0.625, 0.3298], ["As", 0.8858, 0.875, 0.3298], ["Al", 0.0, 0.0, 0.2827], ["In", 0.25, 0.25, 0.2827], ["Al", 0.0, 0.5, 0.2827], ["In", 0.25, 0.75, 0.2827], ["Al", 0.5, 0.0, 0.2827], ["In", 0.75, 0.25, 0.2827], ["Al", 0.5, 0.5, 0.2827], ["In", 0.75, 0.75, 0.2827], ["As", 0.1142, 0.375, 0.2356], ["As", 0.3858, 0.125, 0.2356], ["As", 0.1142, 0.875, 0.2356], ["As", 0.3858, 0.625, 0.2356], ["As", 0.6142, 0.375, 0.2356], ["As", 0.8858, 0.125, 0.2356], ["As", 0.6142, 0.875, 0.2356], ["As", 0.8858, 0.625, 0.2356], ["Al", 0.0, 0.25, 0.1885], ["In", 0.25, 0.0, 0.1885], ["Al", 0.0, 0.75, 0.1885], ["In", 0.25, 0.5, 0.1885], ["Al", 0.5, 0.25, 0.1885], ["In", 0.75, 0.0, 0.1885], ["Al", 0.5, 0.75, 0.1885], ["In", 0.75, 0.5, 0.1885], ["As", 0.1142, 0.125, 0.1413], ["As", 0.3858, 0.375, 0.1413], ["As", 0.1142, 0.625, 0.1413], ["As", 0.3858, 0.875, 0.1413], ["As", 0.6142, 0.125, 0.1413], ["As", 0.8858, 0.375, 0.1413], ["As", 0.6142, 0.625, 0.1413], ["As", 0.8858, 0.875, 0.1413], ["Al", 0.9981, 0.0046, 0.0969], ["In", 0.2475, 0.2539, 0.0923], ["Al", 0.0013, 0.4927, 0.0928], ["In", 0.2577, 0.7429, 0.0943], ["Al", 0.5058, 0.9893, 0.0933], ["In", 0.7484, 0.25, 0.0919], ["Al", 0.4917, 0.4994, 0.0936], ["In", 0.7468, 0.7499, 0.0936], ["As", 0.1102, 0.3703, 0.0388], ["As", 0.3768, 0.1077, 0.0501], ["As", 0.1089, 0.8751, 0.0545], ["As", 0.3941, 0.6289, 0.045], ["As", 0.5962, 0.3619, 0.0455], ["As", 0.8923, 0.1224, 0.0454], ["As", 0.6028, 0.8561, 0.0417], ["As", 0.8845, 0.6168, 0.0465], ["Al", 0.0159, 0.2185, 0.992], ["In", 0.2219, 0.0063, 0.0031], ["Al", 0.0011, 0.7546, 0.0055], ["In", 0.2266, 0.5392, 0.0015], ["Al", 0.4889, 0.2162, 0.9994], ["In", 0.7803, 0.9557, 0.0109], ["Al", 0.5222, 0.7365, 0.9692], ["In", 0.7066, 0.5262, 0.01], ["O", 0.1564, 0.7873, 0.7965], ["O", 0.2669, 0.3538, 0.8897], ["O", 0.2368, 0.2291, 0.6154], ["O", 0.3754, 0.4538, 0.4926], ["Hf", 0.0513, 0.4985, 0.5782], ["Hf", 0.8566, 0.8592, 0.9129], ["Hf", 0.1498, 0.1934, 0.5513], ["O", 0.7619, 0.6859, 0.7676], ["O", 0.3207, 0.6709, 0.6063], ["O", 0.9172, 0.7378, 0.7016], ["O", 0.0607, 0.1911, 0.8872], ["Ti", 0.2931, 0.0725, 0.825], ["O", 0.3081, 0.7833, 0.7019], ["Hf", 0.485, 0.8627, 0.8753], ["O", 0.0641, 0.9509, 0.7437], ["O", 0.2034, 0.0346, 0.6599], ["O", 0.0128, 0.4597, 0.8981], ["O", 0.8954, 0.2686, 0.6196], ["O", 0.8792, 0.4638, 0.5825], ["O", 0.0915, 0.8493, 0.6597], ["O", 0.7359, 0.5644, 0.8401], ["O", 0.9023, 0.8337, 0.9762], ["Ti", 0.767, 0.7991, 0.6707], ["O", 0.9228, 0.8193, 0.7925], ["O", 0.2091, 0.24, 0.6996], ["O", 0.0534, 0.3551, 0.8268], ["O", 0.108, 0.1184, 0.9671], ["Ti", 0.0584, 0.9086, 0.7994], ["O", 0.7957, 0.3934, 0.8904], ["O", 0.9362, 0.2099, 0.763], ["O", 0.5045, 0.6268, 0.5139], ["O", 0.3952, 0.0215, 0.6087], ["O", 0.6654, 0.4192, 0.6365], ["O", 0.9565, 0.5873, 0.8212], ["O", 0.5873, 0.5332, 0.7435], ["Hf", 0.8504, 0.4164, 0.647], ["O", 0.2309, 0.4684, 0.5752], ["O", 0.2949, 0.2354, 0.5279], ["O", 0.2079, 0.5554, 0.8401], ["Ti", 0.8611, 0.559, 0.8707], ["O", 0.9646, 0.5488, 0.6513], ["Ti", 0.5254, 0.2486, 0.7916], ["Ti", 0.1761, 0.476, 0.8887], ["Ti", 0.2092, 0.7456, 0.5754], ["O", 0.2743, 0.9896, 0.7701], ["O", 0.6714, 0.3066, 0.761], ["Hf", 0.5574, 0.9799, 0.6089], ["O", 0.8592, 0.6903, 0.8989], ["Ti", 0.2514, 0.295, 0.751], ["Hf", 0.3635, 0.5448, 0.5463], ["O", 0.84, 0.7846, 0.6208], ["Ti", 0.2103, 0.7113, 0.8434], ["O", 0.988, 0.0943, 0.6843], ["O", 0.6457, 0.8984, 0.6595], ["O", 0.9731, 0.9176, 0.5842], ["Ti", 0.9404, 0.3161, 0.8974], ["Hf", 0.3788, 0.2325, 0.8994], ["Hf", 0.8687, 0.3078, 0.5537], ["O", 0.7404, 0.9574, 0.944], ["Ti", 0.6225, 0.5329, 0.6871], ["Ti", 0.0953, 0.9616, 0.6154], ["O", 0.1224, 0.6948, 0.9821], ["O", 0.2777, 0.4722, 0.6716], ["O", 0.7348, 0.1495, 0.898], ["O", 0.3849, 0.2392, 0.9614], ["O", 0.2651, 0.6907, 0.5253], ["Ti", 0.0046, 0.4632, 0.79], ["O", 0.8401, 0.1459, 0.5272], ["O", 0.5748, 0.8915, 0.7492], ["Ti", 0.6332, 0.0686, 0.9313], ["Hf", 0.2302, 0.7583, 0.9362], ["O", 0.6258, 0.1364, 0.4868], ["O", 0.5115, 0.0228, 0.9011], ["O", 0.5287, 0.1074, 0.7567], ["O", 0.2034, 0.1954, 0.7938], ["O", 0.9851, 0.9648, 0.9023], ["Ti", 0.8149, 0.2964, 0.7359], ["O", 0.5843, 0.8038, 0.8302], ["O", 0.3793, 0.0035, 0.7058], ["O", 0.7411, 0.0119, 0.7791], ["O", 0.3753, 0.7608, 0.9649], ["O", 0.5746, 0.1511, 0.5856], ["O", 0.4854, 0.5819, 0.6686], ["O", 0.8775, 0.9196, 0.5078], ["O", 0.1526, 0.4179, 0.7526], ["Ti", 0.6787, 0.1196, 0.542], ["Ti", 0.6682, 0.292, 0.8719], ["O", 0.7714, 0.153, 0.7115], ["Ti", 0.9117, 0.6882, 0.7598], ["O", 0.0736, 0.0978, 0.5099], ["O", 0.0648, 0.1128, 0.6011], ["Hf", 0.0394, 0.183, 0.8209], ["O", 0.9655, 0.3445, 0.6931], ["O", 0.275, 0.0975, 0.8864], ["O", 0.8699, 0.3767, 0.4921], ["Ti", 0.0188, 0.707, 0.6561], ["O", 0.569, 0.8033, 0.9229], ["O", 0.9346, 0.2817, 0.9524], ["O", 0.5202, 0.8171, 0.5885], ["O", 0.1363, 0.0157, 0.8382], ["O", 0.1441, 0.6403, 0.6799], ["Hf", 0.3643, 0.1207, 0.6552], ["O", 0.4049, 0.3091, 0.7585], ["O", 0.8812, 0.2218, 0.848], ["O", 0.1152, 0.7411, 0.8843], ["O", 0.4116, 0.1946, 0.8315], ["O", 0.0, 0.5619, 0.7407], ["Ti", 0.8294, 0.8781, 0.568], ["O", 0.8552, 0.4151, 0.7818], ["Hf", 0.5644, 0.3223, 0.6016], ["O", 0.6934, 0.2957, 0.5545], ["O", 0.9444, 0.035, 0.8063], ["O", 0.0457, 0.3252, 0.5519], ["Hf", 0.711, 0.8423, 0.7947], ["O", 0.1993, 0.9277, 0.9408], ["Ti", 0.2929, 0.3756, 0.6227], ["O", 0.4444, 0.4347, 0.5846], ["O", 0.2335, 0.5626, 0.9314], ["O", 0.7667, 0.4297, 0.7048], ["Hf", 0.9078, 0.0484, 0.7361], ["O", 0.1108, 0.3901, 0.6341], ["O", 0.5497, 0.2746, 0.9045], ["Hf", 0.6503, 0.0245, 0.7103], ["O", 0.2016, 0.8966, 0.5797], ["O", 0.0395, 0.5409, 0.5187], ["Hf", 0.331, 0.6424, 0.669], ["O", 0.4188, 0.9703, 0.8225], ["O", 0.8026, 0.9231, 0.7107], ["Hf", 0.7863, 0.0806, 0.8371], ["O", 0.5752, 0.9797, 0.533], ["O", 0.6452, 0.178, 0.8284], ["O", 0.5871, 0.3807, 0.8278], ["Hf", 0.2199, 0.9258, 0.7093], ["O", 0.3335, 0.7715, 0.875], ["O", 0.602, 0.1325, 0.9816], ["O", 0.0791, 0.6733, 0.5946], ["Ti", 0.1151, 0.0502, 0.9094], ["Hf", 0.0972, 0.4739, 0.6926], ["O", 0.7381, 0.9946, 0.5826], ["O", 0.428, 0.2861, 0.6419], ["Hf", 0.6883, 0.4736, 0.7876], ["O", 0.7244, 0.779, 0.5336], ["O", 0.4297, 0.8792, 0.4907], ["O", 0.7739, 0.9145, 0.8558], ["O", 0.6002, 0.6156, 0.9753], ["Ti", 0.4443, 0.9773, 0.7614], ["Hf", 0.5521, 0.7975, 0.5301], ["O", 0.7055, 0.6573, 0.6769], ["O", 0.5478, 0.0894, 0.6649], ["Hf", 0.064, 0.2165, 0.654]]}, "definitions": "The barrier for holes is the channel's valence edge less the insulator's, and that for electrons is the insulator's conduction edge less the channel's. By our own rule, the glass's valence edge passes over one filled level for every 20 anions, which in oxides usually puts it 0.2 to 0.7 eV under the highest, and with nitrogen can put it further. Its conduction edge passes over up to as many empty levels that are spread over fewer than ten atoms.", "run_times": ["r²SCAN and HSE06 on the channel's crystal in our DFT code (8 atoms): 322 s on 16 vCPUs (Intel Xeon).", "melt, quench and vibrations of the glass with PET-MAD, 6 runs (102 atoms): 2,140 to 2,190 s each on 4 vCPUs (AMD EPYC).", "r²SCAN relaxation of the glass in our DFT code, 6 runs (102 atoms): 198 to 529 s each on 16 vCPUs (AMD EPYC, Intel Xeon).", "levels of the glass in our DFT code, once with HSE06 and twice with dielectric-dependent PBE0, 6 runs (102 atoms): 435 to 1,007 s each on 16 vCPUs (AMD EPYC, Intel Xeon).", "melt and quench of the insulator on the channel with PET-MAD, 10 runs (238 atoms): 1,167 to 1,710 s each on 16 vCPUs (AMD EPYC).", "r²SCAN relaxation of the stack in our DFT code, 10 runs (238 atoms): 309 to 554 s each on 16 vCPUs (AMD EPYC, Intel Xeon)."]}